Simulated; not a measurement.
{"formula": "Y2ZnRhO6", "space_group": "P2_1/c", "property": "lattice thermal conductivity", "of": {"temperature_K": 300}, "method": {"name": "the phonons' Boltzmann equation with three-phonon, four-phonon and isotope scattering but none by spins, and wave-like tunnelling between branches, on forces from r²SCAN", "program": "The DFT code, phono3py 4.13 and FourPhonon 1.3, with our own scripts for the force constants", "known_error": "Our test against measurement left out runs that failed such a check."}, "notes": ["The crystal is taken as perfectly ordered, and any mixing of its elements on one kind of site, as in a solid solution, would usually lower the conductivity, and greatly if their masses differ widely.", "The forces are those of the antiferromagnetic state that was calculated, at 0 K. Heat that the spins carry is left out, and so is their scattering of phonons. That scattering would lower the lattice's part, above all where the spins are disordered. In our test at 300 K, MnF₂, MnO and MnTe, and NiO and Fe₂O₃ with a U, came out at 0.7 to 1.4 times their measured conductivities, but Cr₂O₃ at 3.4 times.", "An element's sites are numbered in the order in which the structure lists them.", "Wavevectors q are in the reciprocal axes of the conventional cell.", "The remaining notes are on the crystal's structure and ground state.", "r²SCAN can choose the wrong magnetic order, or give one to a crystal that really has none."], "caution": "Some of these results are doubtful; see the notes after them.", "structure": {"cell": {"a": 5.297, "b": 5.68, "c": 9.204, "beta": 124.44}, "sites": [["Y", "4e", 0.2215, 0.0775, 0.747], ["Zn", "2a", 0, 0, 0], ["Rh", "2d", 0.5, 0, 0.5], ["O", "4e", 0.1266, 0.1917, 0.44], ["O", "4e", 0.2603, 0.7022, 0.4373], ["O", "4e", 0.3765, 0.0428, 0.2546]], "relaxed_in": "r²SCAN", "starting_structure": "a guess, made by putting other elements into another crystal's structure, and relaxing or resizing it with learned potentials"}, "values": {"conductivity_W_per_m_K": null}, "ground_state": {"method": "r²SCAN", "program": "dft", "energy_above_hull_meV_per_atom": 39, "magnetic_order": "antiferromagnetic"}, "notes_on_the_results": {"notes": ["The conductivity isn't settled, since the fitted force constants miss the cubic forces by 33.1%, where the limit is 25%. That is a failure of the fit, which in a magnet or a metal can come of the electrons changing their state as the atoms move.", "The solution itself came to 4.71 W/(m K), as a mean over directions. That and the figures below may be far off, and count as no values. The force constants were fitted to the forces in 36 randomly displaced supercells, without the long-range forces of Born charges, for which the crystal's gap in r²SCAN is too narrow.", "By direction, the solution came to 4.92 W/(m K) along a, 5.05 along b and 4.64 along c, and its principal values are 4.10, 4.99 and 5.05. The lowest lies 17° from the normal to a and b.", "The heat capacity is 2.90 MJ/(m³ K). In displacements as large as classical thermal motion's, the cubic forces are 17% of the harmonic ones. The strongest bonds set that figure, which says little of a loosely held atom. Over all the modes, most of which carry little heat, the phonons' widths are on average 2.4% of their frequencies. Four-phonon collisions make 7% of the scattering of those that carry the heat.", "Half of the heat is carried by phonons below 59 cm⁻¹, and nine tenths below 186, in a spectrum that reaches 646. Half is carried by free paths of over 34 nm, in modes that hold 0.54% of the heat capacity. Half is carried by phonons that are faster than 3.0 km/s, and half by those that live longer than 7.8 ps. These medians follow whichever modes still carry the heat, so more scattering can raise them.", "By frequency, 25% of the heat is carried below 50 cm⁻¹, and from there, in steps of 25 cm⁻¹, the shares are 34, 16, 5, 4, 4, 4, 2 and 2%, with 5% above 250. By branch, counted from the lowest at each wavevector, the first 6 carry 21, 24, 26, 5, 2 and 2%, and the other 54 together 21%.", "These are the 8 modes with the largest shares of the heat on this mesh of 315 wavevectors, each with its number of equivalent wavevectors, its frequency, speed and lifetime, and their joint share: branch 3 at q = (0, 1/7, 0), ×2, 57 cm⁻¹, 6.6 km/s, 24 ps, 5.5%; branch 3 at q = (1/9, 0, −1/5), ×2, 50 cm⁻¹, 6.0 km/s, 31 ps, 5.1%; branch 3 at q = (1/9, 0, 0), ×2, 50 cm⁻¹, 5.8 km/s, 30 ps, 4.9%; branch 2 at q = (0, 1/7, 0), ×2, 33 cm⁻¹, 3.8 km/s, 34 ps, 2.7%; branch 3 at q = (1/9, 1/7, 0), ×4, 79 cm⁻¹, 6.0 km/s, 7.8 ps, 2.4%; branch 3 at q = (1/9, 1/7, −1/5), ×4, 76 cm⁻¹, 6.1 km/s, 7.2 ps, 2.3%; branch 1 at q = (1/9, 1/7, −1/5), ×4, 35 cm⁻¹, 3.0 km/s, 30 ps, 2.2%; branch 2 at q = (1/9, 0, −1/5), ×2, 26 cm⁻¹, 3.2 km/s, 44 ps, 2.2%. The modes nearest Γ also stand for the longer waves that the mesh misses, so their shares, and those of the lowest frequencies, depend on the mesh.", "It would be 7% higher without four-phonon scattering, the same with one isotope of each element, and the same by relaxation times. Tunnelling between modes gives 10% of it, or 0.49 W/(m K), which is left out of the shares of the heat above. Our own correction for the longest sound waves, which phono3py's mesh samples poorly, gives 16% of the conductivity. In grains of 100 nm, whose walls scatter every phonon, it is 3.36 W/(m K), or 71% as much. That includes 0.49 W/(m K) of tunnelling, which was calculated again with the walls' scattering added to the modes' widths. Of the heat in those grains, tunnelling aside, half is carried below 78 cm⁻¹ and nine tenths below 218, and the lowest three branches carry 59%. With tunnelling, the conductivity within such a grain is 3.42 W/(m K) along a, 3.57 along b and 3.32 along c. Tunnelling isn't calculated again for the mean values without four-phonon scattering and with one isotope of each element, but is held at 0.49 W/(m K).", "By the fitted force constants, the lowest optical mode at Γ is 77 cm⁻¹, with 57% of its kinetic energy on Y, 21% on O (11% on O1) and 17% on Rh; and the lowest mode of the waves that double the cell, at q = (0, 0, 1/2), is 58 cm⁻¹, moving the atoms mostly along a, with 43% of its kinetic energy on Y, 21% on O, 21% on Rh and 14% on Zn. A mode can be low because its atoms are heavy, so these shares needn't show which atom is held most loosely.", "A separate calculation of its harmonic spectrum, by frozen waves, found no imaginary mode at its own wavevectors.", "The remaining notes are on the crystal's structure and ground state.", "Without a U, the gap in r²SCAN of a compound with moments on an open d shell can be several times too narrow.", "The ground state leaves out spin–orbit coupling, which is strong on Rh, and can change or remove the moments, and with them the order and any gap."]}, "run_times": {"this_property": ["Drawing of randomly displaced supercells: 3 s on 4 vCPUs (AMD EPYC).", "r²SCAN single point, 38 runs (spin-polarised): from 2.4 min (120 atoms, 18 k-points) to 26 min (200 atoms, 15 k-points) on 16 vCPUs, summing to 5.2 h.", "r²SCAN single point, 2 runs (200 atoms, 32 k-points, spin-polarised): 20 to 37 min each on 32 vCPUs.", "phono3py and FourPhonon, phonon Boltzmann transport with three-phonon scattering and randomly sampled four-phonon processes, after a fit of force constants to given forces (20 atoms, 315 three-phonon q-points): 4.5 min on 16 vCPUs (Intel Xeon).", "Together these used 116 vCPU-hours."]}}